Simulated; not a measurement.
{"formula": "NaOCN", "space_group": "R3m", "property": "infrared spectrum", "method": {"name": "r²SCAN, from the harmonic vibrations at Γ and the Born charges", "program": "dft", "known_error": "In our tests of r²SCAN on 200 measured infrared and Raman lines of 41 crystals, half of the frequencies were within 1.6% and nine in ten within 7%, soft ones worst, but no intensity was compared with a measurement."}, "notes": ["By symmetry, the optical modes are 3A1 + 3E, seen in both Raman and infrared spectra.", "Only a few kinds of bond are examined in naming a mode's motion, so it may also stretch others.", "The lines are at their harmonic, transverse frequencies. Stability away from Γ wasn't calculated. Intensities are areas, averaged over directions and for a mole of the formula as it's written. A relative one has the largest as 100. Brackets give the direction of the field that is absorbed. Only the main shares of the kinetic energy are given.", "The remaining notes are on the crystal's structure and ground state.", "A real form can lie above another if it is made at high pressure or temperature. DFT can also misrank two forms, as r²SCAN puts rutile above anatase, and hcp Co above bcc.", "The gap in r²SCAN is typically 20 to 30% too narrow, by our tests."], "caution": "Some of these results are doubtful; see the notes after them.", "structure": {"cell": {"a": 3.581, "c": 15.058}, "sites": [["Na", "3a", 0, 0, 0], ["C", "3a", 0, 0, 0.4961], ["O", "3a", 0, 0, 0.577], ["N", "3a", 0, 0, 0.4176]], "relaxed_in": "r²SCAN", "starting_structure": "a calculated one from the Materials Project"}, "values": {"infrared_active_lines": 6, "strongest_line_cm-1": 2270, "its_intensity_km_per_mol": 951, "total_intensity_km_per_mol": 1343, "highest_polar_longitudinal_frequency_cm-1": 2342, "lines": [{"frequency_cm-1": 123, "symmetry": "E (⊥ c)", "relative_intensity": 0, "raman_active": true, "kinetic_energy": "O 62%, N 27%", "motion": "turns OCN groups"}, {"frequency_cm-1": 212, "symmetry": "E (⊥ c)", "relative_intensity": 14, "raman_active": true, "kinetic_energy": "Na 54%, N 35%"}, {"frequency_cm-1": 227, "symmetry": "A1 (∥ c)", "relative_intensity": 14, "raman_active": true, "kinetic_energy": "Na 65%, O 15%"}, {"frequency_cm-1": 630, "symmetry": "E (⊥ c)", "relative_intensity": 6, "raman_active": true, "kinetic_energy": "C 69%, N 17%", "motion": "bends OCN groups"}, {"frequency_cm-1": 1287, "symmetry": "A1 (∥ c)", "relative_intensity": 6, "raman_active": true, "kinetic_energy": "O 54%, N 44%", "motion": "stretches C–O"}, {"frequency_cm-1": 2270, "symmetry": "A1 (∥ c)", "relative_intensity": 100, "raman_active": true, "kinetic_energy": "C 70%, N 23%", "motion": "stretches C–N"}]}, "ground_state": {"method": "r²SCAN", "program": "dft", "energy_above_hull_meV_per_atom": 79, "magnetic_order": "none"}, "notes_on_the_results": {"notes": ["The Born charges, as means over directions and each element's atoms, are 1.14 for Na, 0.99 for C, −1.07 for O and −1.05 for N. A line's dipole needn't follow from the mean Born charges, since their principal values run from 0.17 to 2.61 for C, from −2.30 to −0.46 for O and from −1.66 to −0.75 for N.", "In this method a strain lowers the structure's energy, so it is mechanically unstable, and these values are for it undistorted.", "The remaining notes are on the crystal's structure and ground state.", "The crystal lies 79 meV per atom above another structure of this formula, one from our own calculations in space group R-3c."]}, "run_times": {"this_property": ["r²SCAN DFPT Γ-point phonons, permittivity and Born charges with their ground state (4 atoms, 196 k-points, further k-points of its own for the field's response): 15 s on 4 vCPUs (Intel Xeon 6975P-C)."]}}